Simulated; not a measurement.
{"material": "amorphous Si₃₅B₂₈Ca₂₂Al₁₅ oxide", "family": "silicate glasses and oxynitrides", "design": {"base": "Si", "second": "B", "second_percent": 28, "third": "Al", "third_percent": 15, "fourth": "Ca", "fourth_percent": 22, "nitrogen": 0}, "nominal_atomic_percent": {"Al": 5.85, "B": 10.92, "Ca": 8.58, "O": 61.01, "Si": 13.65}, "method": "One cell of this glass, which learned potentials quenched from the melt and DFT then relaxed. One cell's values scatter about the glass's. Springs kept the hot anions from pairing. So fast a quench leaves more disorder than a real glass has, and the composition may really crystallise or unmix. VASP then calculated the cells in r²SCAN+rVV10 at one k-point, without spin. A cell counts as relaxed if no force is over 0.15 eV/Å. A learned potential proposes how the ions follow a strain or a field, and directions in which it slides are pinned. That can leave one cell's modulus a fifth too high. The moduli are Voigt's averages, an upper bound. Neighbours are counted within 1.32 times the cation's usual distance to its three nearest anions, and their means are over the cations. The mean bond length averages each kind of bond's median. The formation energy is from the elements' crystals and molecules, whose runs had their own cutoff and k-meshes, with no correction. The electrons' responses are plain r²SCAN's. The spectrum is of independent electrons on a finer mesh, with the empty bands raised by HSE06's shift. Tauc's line is fitted where α is 30,000 to 200,000 per cm, and no gap is given where it ends well below the cells' lowest transitions. The index is at 633 nm, from ε∞ in a finite field, with that spectrum's dispersion.", "check_against_measurements": {"summary": "Against measurements on dense films and bulk glasses of oxides and oxynitrides, this method's mean error, and its root-mean-square error in a change, were: density 1% low and 5% (45 cases); Young's modulus 18% low and 21% (29 cases); index 1% high and 3% (34 cases); dielectric constant κ 3% low and 37% (76 cases); Tauc gap 13% low and 23% (31 cases, and 1 with no value). Over amorphous materials of all sorts, they were 1% high and 2% for 50 bond lengths, and 1% high and 13% for 53 coordination numbers. No formation energy or thermal conductivity was compared.", "properties": {"density": {"bar": "met", "least_change_taken_as_resolved": "12%"}, "Young's modulus": {"bar": "missed, with an error in a change of 21% (23% among films), against a bar of 11% and 64% for predicting no change", "least_change_taken_as_resolved": "26%"}, "refractive index": {"bar": "missed, with an error in a change of 4.1% among films, against a bar of 3.5% and 19% for predicting no change", "least_change_taken_as_resolved": "7%"}, "dielectric constant κ": {"bar": "missed, with an error in a change of 37% (45% among films), against a bar of 15% and 90% for predicting no change", "least_change_taken_as_resolved": "57%"}, "Tauc gap": {"bar": "missed, with an error in a change of 23%, against a bar of 9% and 39% for predicting no change", "least_change_taken_as_resolved": "26%"}, "mean bond length": {"bar": "missed, with an error in a change of 2.7% among films, against a bar of 2% and 22% for predicting no change", "least_change_taken_as_resolved": "4%"}, "mean coordination number": {"bar": "missed, with an error in a change of 13% (15% among films), against a bar of 10% and 69% for predicting no change", "least_change_taken_as_resolved": "17%"}}}, "atoms_in_the_cell": {"Al": 5, "B": 11, "Ca": 9, "O": 61, "Si": 14}, "density_g_per_cm3": 2.463, "youngs_modulus_gpa": 60.401, "mean_coordination": 4.231, "mean_bond_length_angstrom": 1.852, "formation_energy_ev_per_atom": -3.003, "static_dielectric_constant": 6.621, "refractive_index": 1.554, "tauc_gap_ev": 6.959, "bulk_modulus_gpa": 50.063, "shear_modulus_gpa": 23.25, "electronic_dielectric_constant": 2.383, "hse06_gap_between_levels_at_gamma_ev": 6.09, "failures": [], "structure_from_the_learned_potential": {"cubic_cell_side_angstrom": 11.051, "positions_angstrom": {"Al": [[8.476, 5.642, 0.844], [5.811, 5.516, 6.955], [5.174, 0.023, 7.197], [11.01, 7.859, 0.68], [10.172, 7.372, 5.902]], "B": [[6.66, 2.161, 8.192], [1.372, 5.128, 4.381], [10.404, 9.518, 7.57], [8.431, 3.007, 6.877], [5.785, 6.864, 4.646], [8.354, 7.662, 10.685], [6.161, 10.163, 5.002], [7.259, 3.382, 2.127], [4.776, 10.067, 9.46], [7.035, 9.611, 10.48], [4.208, 3.231, 1.334]], "Ca": [[6.202, 1.32, 10.873], [3.445, 9.993, 1.507], [9.611, 2.731, 0.267], [7.349, 8.403, 7.611], [8.323, 10.942, 2.22], [2.046, 10.591, 9.479], [5.63, 6.514, 1.585], [3.101, 2.935, 6.601], [5.259, 1.679, 3.741]], "O": [[4.278, 4.426, 2.112], [4.889, 9.537, 4.822], [6.499, 10.202, 6.378], [1.597, 4.785, 5.695], [8.167, 8.884, 10.059], [6.867, 10.211, 0.598], [10.733, 10.621, 10.202], [8.296, 0.86, 9.935], [6.99, 3.214, 3.538], [6.641, 3.246, 9.055], [4.215, 10.601, 10.539], [10.346, 5.807, 6.626], [5.625, 1.298, 8.318], [4.113, 5.435, 7.422], [3.353, 3.231, 0.259], [8.615, 6.877, 2.221], [1.441, 8.153, 10.743], [2.455, 5.472, 3.642], [2.883, 7.824, 6.865], [3.828, 7.72, 0.868], [7.299, 6.912, 0.043], [1.226, 4.062, 1.607], [9.798, 4.615, 1.537], [3.948, 3.424, 4.572], [0.694, 7.875, 5.404], [1.59, 5.885, 8.046], [6.02, 6.988, 5.98], [4.177, 0.746, 5.9], [0.502, 6.639, 1.76], [7.597, 1.963, 7.219], [9.666, 8.433, 7.247], [10.543, 9.375, 1.434], [10.477, 1.867, 9.124], [3.503, 0.19, 3.402], [2.432, 5.642, 10.909], [0.764, 9.495, 7.506], [2.306, 9.955, 5.45], [0.148, 5.03, 3.815], [8.508, 4.64, 10.32], [8.72, 3.168, 5.551], [8.801, 3.912, 7.815], [6.973, 5.776, 8.271], [1.012, 3.512, 10.149], [0.587, 3.549, 7.536], [9.606, 7.142, 10.87], [7.098, 4.634, 1.606], [6.342, 4.175, 5.959], [10.213, 0.893, 1.425], [6.102, 9.589, 9.417], [9.716, 10.66, 7.896], [4.967, 2.176, 1.58], [6.776, 10.829, 4.023], [7.666, 2.262, 1.475], [6.573, 7.489, 3.69], [4.149, 10.096, 8.233], [8.06, 5.456, 4.396], [8.97, 7.823, 4.758], [3.495, 7.288, 9.308], [1.64, 10.931, 0.709], [4.899, 5.97, 4.082], [2.076, 1.658, 8.434]], "Si": [[0.054, 10.767, 0.801], [7.76, 4.497, 8.934], [1.674, 8.74, 6.297], [3.891, 4.737, 3.685], [0.123, 5.155, 2.166], [7.524, 4.033, 4.848], [3.638, 10.601, 4.838], [0.845, 2.589, 8.817], [8.163, 6.93, 3.718], [2.017, 4.146, 0.208], [2.778, 7.225, 10.803], [0.635, 5.075, 7.004], [3.056, 6.59, 7.912], [9.677, 0.435, 9.3]]}}, "structure_relaxed_by_dft": {"cubic_cell_side_angstrom": 11.017, "positions_angstrom": {"Al": [[8.459, 5.631, 0.837], [5.793, 5.501, 6.937], [5.153, 0.008, 7.179], [10.982, 7.829, 0.672], [10.135, 7.334, 5.883]], "B": [[6.656, 2.133, 8.178], [1.366, 5.136, 4.381], [10.374, 9.476, 7.548], [8.423, 2.981, 6.852], [5.761, 6.867, 4.638], [8.341, 7.64, 10.637], [6.133, 10.119, 4.971], [7.236, 3.374, 2.109], [4.759, 10.035, 9.437], [7.032, 9.594, 10.448], [4.205, 3.229, 1.332]], "Ca": [[6.155, 1.31, 10.842], [3.437, 9.977, 1.516], [9.575, 2.724, 0.255], [7.335, 8.39, 7.592], [8.295, 10.946, 2.241], [2.04, 10.529, 9.456], [5.624, 6.506, 1.572], [3.071, 2.915, 6.583], [5.237, 1.693, 3.753]], "O": [[4.259, 4.429, 2.103], [4.856, 9.494, 4.78], [6.464, 10.146, 6.351], [1.606, 4.803, 5.694], [8.165, 8.868, 10.015], [6.862, 10.174, 0.611], [10.691, 10.583, 10.164], [8.241, 0.845, 9.884], [6.966, 3.213, 3.522], [6.631, 3.23, 9.032], [4.207, 10.572, 10.522], [10.295, 5.773, 6.609], [5.614, 1.274, 8.303], [4.097, 5.406, 7.406], [3.362, 3.226, 0.241], [8.592, 6.867, 2.204], [1.441, 8.134, 10.7], [2.441, 5.488, 3.631], [2.893, 7.798, 6.837], [3.82, 7.706, 0.882], [7.277, 6.9, 0.031], [1.236, 4.036, 1.618], [9.763, 4.589, 1.543], [3.916, 3.426, 4.562], [0.695, 7.826, 5.389], [1.569, 5.891, 8.045], [5.996, 6.982, 5.974], [4.168, 0.74, 5.88], [0.502, 6.61, 1.751], [7.593, 1.933, 7.2], [9.638, 8.383, 7.237], [10.5, 9.337, 1.426], [10.425, 1.863, 9.086], [3.486, 0.214, 3.383], [2.418, 5.627, 10.873], [0.77, 9.451, 7.491], [2.281, 9.926, 5.421], [0.138, 5.014, 3.817], [8.502, 4.631, 10.289], [8.71, 3.148, 5.521], [8.782, 3.893, 7.791], [6.953, 5.763, 8.251], [1.002, 3.492, 10.128], [0.616, 3.531, 7.513], [9.588, 7.106, 10.83], [7.071, 4.627, 1.588], [6.337, 4.164, 5.948], [10.175, 0.898, 1.41], [6.092, 9.571, 9.385], [9.685, 10.622, 7.856], [4.962, 2.176, 1.595], [6.743, 10.807, 4.002], [7.644, 2.252, 1.458], [6.553, 7.489, 3.678], [4.118, 10.057, 8.213], [8.043, 5.451, 4.379], [8.941, 7.82, 4.744], [3.509, 7.264, 9.286], [1.633, 10.895, 0.707], [4.882, 5.971, 4.07], [2.068, 1.626, 8.417]], "Si": [[0.046, 10.731, 0.797], [7.745, 4.486, 8.908], [1.673, 8.705, 6.275], [3.874, 4.746, 3.675], [0.124, 5.127, 2.168], [7.516, 4.022, 4.831], [3.613, 10.571, 4.812], [0.839, 2.565, 8.796], [8.139, 6.925, 3.701], [2.015, 4.13, 0.21], [2.779, 7.206, 10.774], [0.63, 5.066, 6.998], [3.048, 6.569, 7.894], [9.632, 0.426, 9.259]]}}, "run_times": ["melt and quench on the learned potential PET-MAD-S 1.6 (with VASP's single points, to correct its pressure), 6 runs (98 to 102 atoms): 2,841 to 8,185 s each on 4 vCPUs (AMD EPYC, Intel Xeon).", "r²SCAN+rVV10 relaxation in VASP, 6 runs (98 to 102 atoms): 354 to 1,032 s each on 16 vCPUs (AMD EPYC, Intel Xeon).", "r²SCAN response to a field in VASP, 4 runs (98 to 100 atoms): 1,713 to 2,471 s each on 16 vCPUs (AMD EPYC).", "r²SCAN+rVV10 force constants in VASP, 4 runs (98 to 100 atoms): 540 to 952 s each on 16 vCPUs (AMD EPYC, Intel Xeon).", "r²SCAN+rVV10 elastic constants in VASP, 6 runs (98 to 102 atoms): 854 to 1,527 s each on 16 vCPUs (AMD EPYC, Intel Xeon).", "HSE06 levels in VASP, 4 runs (98 to 100 atoms): 184 to 236 s each on 16 vCPUs (AMD EPYC).", "r²SCAN optical spectrum in VASP, 4 runs (98 to 100 atoms): 347 to 797 s each on 16 vCPUs (AMD EPYC, Intel Xeon).", "r²SCAN response to a field in VASP (again, by damped steps, as the Born charges had missed their sum rule), 2 runs (100 atoms): 1,430 to 1,923 s each on 16 vCPUs (AMD EPYC, Intel Xeon)."]}